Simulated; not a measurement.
{"material": "amorphous Al₂Hf₂O₇ on GaN", "family": "amorphous insulators on GaN and silicon carbide", "design": {"channel": "GaN", "host": "Hf", "guest": "Al", "share": 0.5, "nitrogen": 0}, "what": "one periodic stack of amorphous Al₂Hf₂O₇ and GaN(0001), with two interfaces", "formula": "Al20Ga120Hf20H18N120O79", "method": "Quenched from the melt with the learned potential PET-MAD, and partly relaxed in r²SCAN with the channel's inner planes held. The barriers use this stack's line-up, HSE06 edges for the channel, and dielectric-dependent PBE0 edges for the vibrating glass. The channel is two mirrored halves, whose backs are capped with hydrogen and face each other across a gap.", "check_against_measurements": {"summary": "Barriers for holes were compared with 18 photoemission values from three groups, mostly of simple oxides on GaN. A change of insulator within one group's values was 0.63 eV off, against 1.03 eV for predicting no change, but among the metal oxides alone it was hardly better than predicting no change. Barriers for electrons failed the same check (1.6 eV off, no better than no change), and oxynitrides, the interface's own dipole and the other properties are unchecked.", "properties": {"barrier for holes": {"bar": "missed, with an error in a change of 0.63 eV, where 0.5 was allowed and predicting no change gives 1.03", "least_change_taken_as_resolved": "0.65 eV"}}, "failed": {"barrier for electrons": "an error in a change of 1.63 eV, against a bar of 0.50 and 1.60 for predicting no change"}}, "known_limit": "Against 12 measured cases on GaN and SiC, ten of this method's conduction edges were within about 0.8 eV, as often high as low. MgO's was about 3 eV too low, and that of an oxide of Al and Ti 1.5 eV too high. So a change in the barrier for electrons between insulators was no better than predicting none.", "caveats": ["By our own rule, a cell is partly crystallised if its cations' strongest Bragg peak is over half a perfect crystal's. Glassy ones have 0.15 to 0.4 of it, and some lie between.", "The hybrid's gaps of these glasses can miss those of real films by about 2 eV either way. Silica's is 9.9 eV against a measured 8.9 (Afanas'ev and Stesmans, 2000), and MgO's barriers on GaN are 2.3 eV for holes and 0.1 for electrons, against a measured 1.2 and 2.8 (Supardan and colleagues, 2019)."], "against_photoemission": "This very pair wasn't compared. In the check's Al₂O₃ on GaN, the insulator's conduction edge over the channel's valence edge is 0.13 eV above the median of 3 series of measurements (whose values span 0.8 eV), and the barrier for holes is within 0.1 eV of the median of 2 series of measurements (whose values span 0.8 eV). In the check's Al₀.₆₄Ti₀.₃₆O₁.₆₈ on GaN, the insulator's conduction edge over the channel's valence edge is 1.55 eV above one group's measured value, and the barrier for holes is 0.66 eV above one group's measured value. In the check's HfO₂ on GaN, the barrier for holes is 0.31 eV above the median of 2 series of measurements (whose values span 1.3 eV). This design may miss by another amount.", "quench_ps": 13.8, "partly_crystallised": false, "strongest_bragg_peak_of_the_cations": 0.171, "barriers_ev": {"electrons": 2.29, "holes": 1.198}, "r2scan_gap_at_one_k_point_ev": 2.053, "largest_force_left_ev_angstrom": 0.091, "structure_from_learned_potential": {"lattice_angstrom": [[9.567, 5.524, 0.0], [-9.567, 5.524, 0.0], [0.0, 0.0, 45.461]], "sites_fractional": [["Ga", 0.9984, 0.5017, 0.6171], ["Ga", 0.1663, 0.8328, 0.6179], ["Ga", 0.0065, 0.005, 0.617], ["Ga", 0.1692, 0.3381, 0.6194], ["Ga", 0.3348, 0.6663, 0.6165], ["Ga", 0.3367, 0.1668, 0.6179], ["Ga", 0.4985, 0.4985, 0.6178], ["Ga", 0.6664, 0.8337, 0.6143], ["Ga", 0.5004, 0.9994, 0.6142], ["Ga", 0.6637, 0.3303, 0.6154], ["Ga", 0.8321, 0.6675, 0.6135], ["Ga", 0.8376, 0.1711, 0.6183], ["N", 0.1674, 0.6673, 0.6039], ["N", 0.3315, 0.9981, 0.6026], ["N", 0.1716, 0.1723, 0.6045], ["N", 0.3312, 0.4996, 0.6028], ["N", 0.4994, 0.8323, 0.6018], ["N", 0.4987, 0.332, 0.6027], ["N", 0.6639, 0.6656, 0.6021], ["N", 0.8377, 0.0038, 0.6038], ["N", 0.6703, 0.1651, 0.6023], ["N", 0.8306, 0.4985, 0.6021], ["N", 0.0029, 0.8376, 0.6023], ["N", 0.0032, 0.337, 0.6037], ["Ga", 0.1669, 0.6669, 0.5604], ["Ga", 0.3324, 0.9997, 0.5599], ["Ga", 0.1679, 0.1683, 0.5607], ["Ga", 0.3326, 0.4994, 0.5603], ["Ga", 0.4993, 0.8327, 0.5592], ["Ga", 0.4995, 0.3332, 0.56], ["Ga", 0.6654, 0.6657, 0.5594], ["Ga", 0.8345, 0.0013, 0.5602], ["Ga", 0.6679, 0.1665, 0.5596], ["Ga", 0.8331, 0.4993, 0.5594], ["Ga", 0.0013, 0.8347, 0.5597], ["Ga", 0.0011, 0.3339, 0.5605], ["N", 0.0, 0.5, 0.546], ["N", 0.1667, 0.8333, 0.546], ["N", 0.0, 0.0, 0.546], ["N", 0.1667, 0.3333, 0.546], ["N", 0.3333, 0.6667, 0.546], ["N", 0.3333, 0.1667, 0.546], ["N", 0.5, 0.5, 0.546], ["N", 0.6667, 0.8333, 0.546], ["N", 0.5, 0.0, 0.546], ["N", 0.6667, 0.3333, 0.546], ["N", 0.8333, 0.6667, 0.546], ["N", 0.8333, 0.1667, 0.546], ["Ga", 0.0, 0.5, 0.5029], ["Ga", 0.1667, 0.8333, 0.5029], ["Ga", 0.0, 0.0, 0.5029], ["Ga", 0.1667, 0.3333, 0.5029], ["Ga", 0.3333, 0.6667, 0.5029], ["Ga", 0.3333, 0.1667, 0.5029], ["Ga", 0.5, 0.5, 0.5029], ["Ga", 0.6667, 0.8333, 0.5029], ["Ga", 0.5, 0.0, 0.5029], ["Ga", 0.6667, 0.3333, 0.5029], ["Ga", 0.8333, 0.6667, 0.5029], ["Ga", 0.8333, 0.1667, 0.5029], ["N", 0.1667, 0.6667, 0.4888], ["N", 0.3333, 1.0, 0.4888], ["N", 0.1667, 0.1667, 0.4888], ["N", 0.3333, 0.5, 0.4888], ["N", 0.5, 0.8333, 0.4888], ["N", 0.5, 0.3333, 0.4888], ["N", 0.6667, 0.6667, 0.4888], ["N", 0.8333, 1.0, 0.4888], ["N", 0.6667, 0.1667, 0.4888], ["N", 0.8333, 0.5, 0.4888], ["N", 0.0, 0.8333, 0.4888], ["N", 1.0, 0.3333, 0.4888], ["Ga", 0.1667, 0.6667, 0.4458], ["Ga", 0.3333, 1.0, 0.4458], ["Ga", 0.1667, 0.1667, 0.4458], ["Ga", 0.3333, 0.5, 0.4458], ["Ga", 0.5, 0.8333, 0.4458], ["Ga", 0.5, 0.3333, 0.4458], ["Ga", 0.6667, 0.6667, 0.4458], ["Ga", 0.8333, 1.0, 0.4458], ["Ga", 0.6667, 0.1667, 0.4458], ["Ga", 0.8333, 0.5, 0.4458], ["Ga", 0.0, 0.8333, 0.4458], ["Ga", 1.0, 0.3333, 0.4458], ["N", 0.0, 0.5, 0.4317], ["N", 0.1667, 0.8333, 0.4317], ["N", 0.0, 0.0, 0.4317], ["N", 0.1667, 0.3333, 0.4317], ["N", 0.3333, 0.6667, 0.4317], ["N", 0.3333, 0.1667, 0.4317], ["N", 0.5, 0.5, 0.4317], ["N", 0.6667, 0.8333, 0.4317], ["N", 0.5, 0.0, 0.4317], ["N", 0.6667, 0.3333, 0.4317], ["N", 0.8333, 0.6667, 0.4317], ["N", 0.8333, 0.1667, 0.4317], ["Ga", 0.0, 0.5, 0.3887], ["Ga", 0.1667, 0.8333, 0.3887], ["Ga", 0.0, 0.0, 0.3887], ["Ga", 0.1667, 0.3333, 0.3887], ["Ga", 0.3333, 0.6667, 0.3887], ["Ga", 0.3333, 0.1667, 0.3887], ["Ga", 0.5, 0.5, 0.3887], ["Ga", 0.6667, 0.8333, 0.3887], ["Ga", 0.5, 0.0, 0.3887], ["Ga", 0.6667, 0.3333, 0.3887], ["Ga", 0.8333, 0.6667, 0.3887], ["Ga", 0.8333, 0.1667, 0.3887], ["N", 0.1667, 0.6667, 0.3746], ["N", 0.3333, 1.0, 0.3746], ["N", 0.1667, 0.1667, 0.3746], ["N", 0.3333, 0.5, 0.3746], ["N", 0.5, 0.8333, 0.3746], ["N", 0.5, 0.3333, 0.3746], ["N", 0.6667, 0.6667, 0.3746], ["N", 0.8333, 1.0, 0.3746], ["N", 0.6667, 0.1667, 0.3746], ["N", 0.8333, 0.5, 0.3746], ["N", 0.0, 0.8333, 0.3746], ["N", 1.0, 0.3333, 0.3746], ["H", 0.3333, 1.0, 0.3521], ["H", 0.1667, 0.1667, 0.3521], ["H", 0.3333, 0.5, 0.3521], ["H", 0.5, 0.8333, 0.3521], ["H", 0.6667, 0.6667, 0.3521], ["H", 0.6667, 0.1667, 0.3521], ["H", 0.8333, 0.5, 0.3521], ["H", 0.0, 0.8333, 0.3521], ["H", 1.0, 0.3333, 0.3521], ["Ga", 0.0046, 0.4953, 0.0014], ["Ga", 0.171, 0.8337, 0.997], ["Ga", 0.9943, 0.9917, 0.0011], ["Ga", 0.1785, 0.3368, 0.0042], ["Ga", 0.3408, 0.6694, 0.0011], ["Ga", 0.3353, 0.1637, 0.9995], ["Ga", 0.5086, 0.5018, 0.0008], ["Ga", 0.6721, 0.8324, 0.9989], ["Ga", 0.5061, 0.9989, 0.9964], ["Ga", 0.6613, 0.3284, 0.9975], ["Ga", 0.8406, 0.6615, 0.0004], ["Ga", 0.8335, 0.1633, 0.0018], ["N", 0.1711, 0.668, 0.0132], ["N", 0.3375, 0.9965, 0.0124], ["N", 0.1654, 0.1605, 0.0137], ["N", 0.3434, 0.5054, 0.016], ["N", 0.5079, 0.8351, 0.0139], ["N", 0.4978, 0.331, 0.0146], ["N", 0.6776, 0.6692, 0.0137], ["N", 0.8326, 0.9962, 0.015], ["N", 0.6668, 0.1661, 0.0133], ["N", 0.8333, 0.4925, 0.0133], ["N", 0.0049, 0.8291, 0.0142], ["N", 0.0055, 0.3312, 0.0153], ["Ga", 0.1676, 0.6678, 0.0567], ["Ga", 0.3342, 0.9988, 0.0559], ["Ga", 0.1667, 0.1651, 0.0571], ["Ga", 0.3355, 0.5017, 0.0581], ["Ga", 0.5018, 0.8347, 0.0566], ["Ga", 0.4997, 0.3329, 0.057], ["Ga", 0.6683, 0.6677, 0.0569], ["Ga", 0.8328, 0.999, 0.0575], ["Ga", 0.6656, 0.1665, 0.0563], ["Ga", 0.8323, 0.4983, 0.0567], ["Ga", 0.0011, 0.8324, 0.057], ["Ga", 0.0003, 0.3331, 0.0578], ["N", 0.0, 0.5, 0.0712], ["N", 0.1667, 0.8333, 0.0712], ["N", 0.0, 0.0, 0.0712], ["N", 0.1667, 0.3333, 0.0712], ["N", 0.3333, 0.6667, 0.0712], ["N", 0.3333, 0.1667, 0.0712], ["N", 0.5, 0.5, 0.0712], ["N", 0.6667, 0.8333, 0.0712], ["N", 0.5, 0.0, 0.0712], ["N", 0.6667, 0.3333, 0.0712], ["N", 0.8333, 0.6667, 0.0712], ["N", 0.8333, 0.1667, 0.0712], ["Ga", 0.0, 0.5, 0.1143], ["Ga", 0.1667, 0.8333, 0.1143], ["Ga", 0.0, 0.0, 0.1143], ["Ga", 0.1667, 0.3333, 0.1143], ["Ga", 0.3333, 0.6667, 0.1143], ["Ga", 0.3333, 0.1667, 0.1143], ["Ga", 0.5, 0.5, 0.1143], ["Ga", 0.6667, 0.8333, 0.1143], ["Ga", 0.5, 0.0, 0.1143], ["Ga", 0.6667, 0.3333, 0.1143], ["Ga", 0.8333, 0.6667, 0.1143], ["Ga", 0.8333, 0.1667, 0.1143], ["N", 0.1667, 0.6667, 0.1283], ["N", 0.3333, 1.0, 0.1283], ["N", 0.1667, 0.1667, 0.1283], ["N", 0.3333, 0.5, 0.1283], ["N", 0.5, 0.8333, 0.1283], ["N", 0.5, 0.3333, 0.1283], ["N", 0.6667, 0.6667, 0.1283], ["N", 0.8333, 1.0, 0.1283], ["N", 0.6667, 0.1667, 0.1283], ["N", 0.8333, 0.5, 0.1283], ["N", 0.0, 0.8333, 0.1283], ["N", 1.0, 0.3333, 0.1283], ["Ga", 0.1667, 0.6667, 0.1714], ["Ga", 0.3333, 1.0, 0.1714], ["Ga", 0.1667, 0.1667, 0.1714], ["Ga", 0.3333, 0.5, 0.1714], ["Ga", 0.5, 0.8333, 0.1714], ["Ga", 0.5, 0.3333, 0.1714], ["Ga", 0.6667, 0.6667, 0.1714], ["Ga", 0.8333, 1.0, 0.1714], ["Ga", 0.6667, 0.1667, 0.1714], ["Ga", 0.8333, 0.5, 0.1714], ["Ga", 0.0, 0.8333, 0.1714], ["Ga", 1.0, 0.3333, 0.1714], ["N", 0.0, 0.5, 0.1855], ["N", 0.1667, 0.8333, 0.1855], ["N", 0.0, 0.0, 0.1855], ["N", 0.1667, 0.3333, 0.1855], ["N", 0.3333, 0.6667, 0.1855], ["N", 0.3333, 0.1667, 0.1855], ["N", 0.5, 0.5, 0.1855], ["N", 0.6667, 0.8333, 0.1855], ["N", 0.5, 0.0, 0.1855], ["N", 0.6667, 0.3333, 0.1855], ["N", 0.8333, 0.6667, 0.1855], ["N", 0.8333, 0.1667, 0.1855], ["Ga", 0.0, 0.5, 0.2285], ["Ga", 0.1667, 0.8333, 0.2285], ["Ga", 0.0, 0.0, 0.2285], ["Ga", 0.1667, 0.3333, 0.2285], ["Ga", 0.3333, 0.6667, 0.2285], ["Ga", 0.3333, 0.1667, 0.2285], ["Ga", 0.5, 0.5, 0.2285], ["Ga", 0.6667, 0.8333, 0.2285], ["Ga", 0.5, 0.0, 0.2285], ["Ga", 0.6667, 0.3333, 0.2285], ["Ga", 0.8333, 0.6667, 0.2285], ["Ga", 0.8333, 0.1667, 0.2285], ["N", 0.1667, 0.6667, 0.2426], ["N", 0.3333, 1.0, 0.2426], ["N", 0.1667, 0.1667, 0.2426], ["N", 0.3333, 0.5, 0.2426], ["N", 0.5, 0.8333, 0.2426], ["N", 0.5, 0.3333, 0.2426], ["N", 0.6667, 0.6667, 0.2426], ["N", 0.8333, 1.0, 0.2426], ["N", 0.6667, 0.1667, 0.2426], ["N", 0.8333, 0.5, 0.2426], ["N", 0.0, 0.8333, 0.2426], ["N", 1.0, 0.3333, 0.2426], ["H", 0.3333, 1.0, 0.265], ["H", 0.1667, 0.1667, 0.265], ["H", 0.3333, 0.5, 0.265], ["H", 0.5, 0.8333, 0.265], ["H", 0.6667, 0.6667, 0.265], ["H", 0.6667, 0.1667, 0.265], ["H", 0.8333, 0.5, 0.265], ["H", 0.0, 0.8333, 0.265], ["H", 1.0, 0.3333, 0.265], ["O", 0.18, 0.4669, 0.8039], ["O", 0.092, 0.1039, 0.8583], ["O", 0.7015, 0.0668, 0.7494], ["Hf", 0.6847, 0.8897, 0.7314], ["Al", 0.2378, 0.1388, 0.834], ["Hf", 0.8993, 0.0451, 0.8465], ["O", 0.6654, 0.5373, 0.7585], ["O", 0.9579, 0.3431, 0.774], ["Hf", 0.5194, 0.0917, 0.7416], ["O", 0.9677, 0.513, 0.6569], ["O", 0.5241, 0.529, 0.9612], ["O", 0.3749, 0.6862, 0.9603], ["Al", 0.8621, 0.5603, 0.8829], ["Al", 0.2482, 0.9127, 0.7945], ["O", 0.9565, 0.1977, 0.8169], ["O", 0.8202, 0.3996, 0.8646], ["O", 0.9424, 0.4974, 0.8122], ["Hf", 0.8113, 0.3434, 0.683], ["O", 0.2033, 0.6129, 0.7544], ["O", 0.0803, 0.1698, 0.9222], ["O", 0.4717, 0.9016, 0.8464], ["O", 0.2108, 0.3771, 0.9641], ["O", 0.1367, 0.8164, 0.6587], ["O", 0.8573, 0.0088, 0.7031], ["Al", 0.5433, 0.9732, 0.8112], ["O", 0.8988, 0.9014, 0.8173], ["O", 0.9996, 0.5879, 0.9067], ["Al", 0.5998, 0.3649, 0.7703], ["Al", 0.2189, 0.51, 0.8402], ["Al", 0.9766, 0.947, 0.7819], ["O", 0.5703, 0.3601, 0.8077], ["O", 0.341, 0.1256, 0.6579], ["O", 0.2616, 0.0035, 0.826], ["Hf", 0.3698, 0.5216, 0.9387], ["O", 0.5168, 0.9784, 0.9569], ["O", 0.018, 0.4962, 0.9604], ["Al", 0.0876, 0.2923, 0.7874], ["Hf", 0.6537, 0.721, 0.7916], ["Al", 0.7915, 0.7252, 0.8587], ["O", 0.7519, 0.6279, 0.8942], ["O", 0.609, 0.3148, 0.9593], ["O", 0.2777, 0.1192, 0.9033], ["Hf", 0.841, 0.2921, 0.8244], ["Hf", 0.1314, 0.009, 0.9334], ["Al", 0.3468, 0.507, 0.674], ["O", 0.1223, 0.3649, 0.8639], ["O", 0.6435, 0.2862, 0.6549], ["O", 0.3602, 0.5355, 0.711], ["O", 0.6267, 0.8651, 0.8117], ["O", 0.8482, 0.5316, 0.701], ["O", 0.8614, 0.1686, 0.9626], ["O", 0.353, 0.2921, 0.8548], ["O", 0.4711, 0.4823, 0.6564], ["Hf", 0.1827, 0.992, 0.6871], ["Hf", 0.4738, 0.2489, 0.9273], ["O", 0.9708, 0.8686, 0.9089], ["O", 0.1443, 0.9648, 0.771], ["Hf", 0.8099, 0.7725, 0.9345], ["O", 0.9583, 0.6175, 0.7585], ["O", 0.1754, 0.3544, 0.6618], ["O", 0.3676, 0.6727, 0.6575], ["O", 0.1403, 0.8181, 0.9551], ["Hf", 0.23, 0.1786, 0.7561], ["Hf", 0.0205, 0.3058, 0.9422], ["O", 0.4042, 0.3878, 0.9121], ["Al", 0.8283, 0.2487, 0.7489], ["Hf", 0.8262, 0.84, 0.6773], ["Hf", 0.8381, 0.653, 0.7358], ["Al", 0.5063, 0.8385, 0.6705], ["O", 0.6741, 0.8281, 0.956], ["O", 0.1567, 0.137, 0.7107], ["O", 0.4975, 0.7544, 0.9076], ["O", 0.92, 0.2874, 0.7133], ["O", 0.9217, 0.3203, 0.9067], ["Hf", 0.5318, 0.7821, 0.8632], ["Hf", 0.2191, 0.2739, 0.8891], ["O", 0.3985, 0.5869, 0.8491], ["O", 0.6678, 0.1519, 0.8084], ["O", 0.3114, 0.1373, 0.9591], ["O", 0.6558, 0.629, 0.8325], ["Al", 0.5214, 0.8361, 0.9432], ["O", 0.8596, 0.6488, 0.9573], ["O", 0.1943, 0.464, 0.9128], ["O", 0.75, 0.8588, 0.8677], ["O", 0.5448, 0.7464, 0.758], ["O", 0.3619, 0.0277, 0.7075], ["O", 0.4371, 0.2206, 0.754], ["O", 0.6273, 0.1853, 0.7026], ["O", 0.1367, 0.597, 0.8577], ["Al", 0.0156, 0.6416, 0.9441], ["O", 0.4243, 0.9638, 0.7804], ["O", 0.692, 0.2891, 0.7541], ["O", 0.2501, 0.241, 0.8019], ["O", 0.8441, 0.6917, 0.6536], ["O", 0.8739, 0.2108, 0.6589], ["Al", 0.0606, 0.5606, 0.7788], ["O", 0.0217, 0.1135, 0.7689], ["Hf", 0.3427, 0.5616, 0.7527], ["Al", 0.4947, 0.1264, 0.6746], ["Al", 0.7579, 0.2469, 0.888], ["O", 0.991, 0.8121, 0.7012], ["O", 0.4944, 0.9819, 0.6552], ["Al", 0.045, 0.6499, 0.8331], ["O", 0.7915, 0.1466, 0.8614], ["O", 0.8265, 0.822, 0.7619], ["O", 0.93, 0.6866, 0.8532], ["O", 0.9591, 0.9398, 0.9615], ["O", 0.713, 0.7338, 0.71], ["O", 0.2147, 0.3498, 0.7552], ["O", 0.4594, 0.5412, 0.7901], ["Al", 0.9704, 0.6665, 0.6742], ["Al", 0.0697, 0.4734, 0.8888], ["O", 0.6012, 0.2192, 0.9019], ["Hf", 0.012, 0.1945, 0.6889], ["Hf", 0.4686, 0.4397, 0.8251], ["O", 0.0192, 0.0202, 0.6593], ["O", 0.6629, 0.8436, 0.6555], ["O", 0.1516, 0.7337, 0.8029], ["O", 0.5354, 0.8803, 0.7072]]}, "structure_after_r2scan": {"lattice_angstrom": [[9.567, 5.524, 0.0], [-9.567, 5.524, 0.0], [0.0, 0.0, 45.461]], "sites_fractional": [["Ga", 0.996, 0.5023, 0.6177], ["Ga", 0.1637, 0.8334, 0.6182], ["Ga", 0.0037, 0.0052, 0.6171], ["Ga", 0.1672, 0.3393, 0.62], ["Ga", 0.3324, 0.6668, 0.6166], ["Ga", 0.3336, 0.1672, 0.6179], ["Ga", 0.4958, 0.4993, 0.6187], ["Ga", 0.6636, 0.8347, 0.6145], ["Ga", 0.4981, 0.0009, 0.6146], ["Ga", 0.661, 0.331, 0.6155], ["Ga", 0.8296, 0.6683, 0.6138], ["Ga", 0.8353, 0.1724, 0.6185], ["N", 0.1649, 0.6678, 0.604], ["N", 0.3292, 0.9988, 0.6027], ["N", 0.169, 0.1732, 0.6046], ["N", 0.3293, 0.5003, 0.6029], ["N", 0.497, 0.8336, 0.6018], ["N", 0.4962, 0.3333, 0.6029], ["N", 0.6613, 0.6664, 0.6023], ["N", 0.8353, 0.0046, 0.6039], ["N", 0.6682, 0.166, 0.6024], ["N", 0.8285, 0.4992, 0.6024], ["N", 0.0007, 0.838, 0.6024], ["N", 0.0016, 0.3381, 0.6039], ["Ga", 0.1664, 0.6669, 0.5606], ["Ga", 0.3321, 0.9997, 0.56], ["Ga", 0.1676, 0.1686, 0.5608], ["Ga", 0.3324, 0.4994, 0.5605], ["Ga", 0.4991, 0.833, 0.5593], ["Ga", 0.4991, 0.3335, 0.5602], ["Ga", 0.665, 0.6657, 0.5597], ["Ga", 0.8343, 0.0015, 0.5603], ["Ga", 0.6677, 0.1666, 0.5598], ["Ga", 0.8329, 0.4994, 0.5597], ["Ga", 0.001, 0.8347, 0.5598], ["Ga", 0.0011, 0.3343, 0.5608], ["N", 0.0, 0.5, 0.546], ["N", 0.1667, 0.8333, 0.546], ["N", 0.0, 0.0, 0.546], ["N", 0.1667, 0.3333, 0.546], ["N", 0.3333, 0.6667, 0.546], ["N", 0.3333, 0.1667, 0.546], ["N", 0.5, 0.5, 0.546], ["N", 0.6667, 0.8333, 0.546], ["N", 0.5, 0.0, 0.546], ["N", 0.6667, 0.3333, 0.546], ["N", 0.8333, 0.6667, 0.546], ["N", 0.8333, 0.1667, 0.546], ["Ga", 0.0, 0.5, 0.5029], ["Ga", 0.1667, 0.8333, 0.5029], ["Ga", 0.0, 0.0, 0.5029], ["Ga", 0.1667, 0.3333, 0.5029], ["Ga", 0.3333, 0.6667, 0.5029], ["Ga", 0.3333, 0.1667, 0.5029], ["Ga", 0.5, 0.5, 0.5029], ["Ga", 0.6667, 0.8333, 0.5029], ["Ga", 0.5, 0.0, 0.5029], ["Ga", 0.6667, 0.3333, 0.5029], ["Ga", 0.8333, 0.6667, 0.5029], ["Ga", 0.8333, 0.1667, 0.5029], ["N", 0.1667, 0.6667, 0.4888], ["N", 0.3333, 1.0, 0.4888], ["N", 0.1667, 0.1667, 0.4888], ["N", 0.3333, 0.5, 0.4888], ["N", 0.5, 0.8333, 0.4888], ["N", 0.5, 0.3333, 0.4888], ["N", 0.6667, 0.6667, 0.4888], ["N", 0.8333, 1.0, 0.4888], ["N", 0.6667, 0.1667, 0.4888], ["N", 0.8333, 0.5, 0.4888], ["N", 0.0, 0.8333, 0.4888], ["N", 1.0, 0.3333, 0.4888], ["Ga", 0.1667, 0.6667, 0.4458], ["Ga", 0.3333, 1.0, 0.4458], ["Ga", 0.1667, 0.1667, 0.4458], ["Ga", 0.3333, 0.5, 0.4458], ["Ga", 0.5, 0.8333, 0.4458], ["Ga", 0.5, 0.3333, 0.4458], ["Ga", 0.6667, 0.6667, 0.4458], ["Ga", 0.8333, 1.0, 0.4458], ["Ga", 0.6667, 0.1667, 0.4458], ["Ga", 0.8333, 0.5, 0.4458], ["Ga", 0.0, 0.8333, 0.4458], ["Ga", 1.0, 0.3333, 0.4458], ["N", 0.0, 0.5, 0.4317], ["N", 0.1667, 0.8333, 0.4317], ["N", 0.0, 0.0, 0.4317], ["N", 0.1667, 0.3333, 0.4317], ["N", 0.3333, 0.6667, 0.4317], ["N", 0.3333, 0.1667, 0.4317], ["N", 0.5, 0.5, 0.4317], ["N", 0.6667, 0.8333, 0.4317], ["N", 0.5, 0.0, 0.4317], ["N", 0.6667, 0.3333, 0.4317], ["N", 0.8333, 0.6667, 0.4317], ["N", 0.8333, 0.1667, 0.4317], ["Ga", 0.0, 0.5, 0.3887], ["Ga", 0.1667, 0.8333, 0.3887], ["Ga", 0.0, 0.0, 0.3887], ["Ga", 0.1667, 0.3333, 0.3887], ["Ga", 0.3333, 0.6667, 0.3887], ["Ga", 0.3333, 0.1667, 0.3887], ["Ga", 0.5, 0.5, 0.3887], ["Ga", 0.6667, 0.8333, 0.3887], ["Ga", 0.5, 0.0, 0.3887], ["Ga", 0.6667, 0.3333, 0.3887], ["Ga", 0.8333, 0.6667, 0.3887], ["Ga", 0.8333, 0.1667, 0.3887], ["N", 0.1667, 0.6667, 0.3746], ["N", 0.3333, 1.0, 0.3746], ["N", 0.1667, 0.1667, 0.3746], ["N", 0.3333, 0.5, 0.3746], ["N", 0.5, 0.8333, 0.3746], ["N", 0.5, 0.3333, 0.3746], ["N", 0.6667, 0.6667, 0.3746], ["N", 0.8333, 1.0, 0.3746], ["N", 0.6667, 0.1667, 0.3746], ["N", 0.8333, 0.5, 0.3746], ["N", 0.0, 0.8333, 0.3746], ["N", 1.0, 0.3333, 0.3746], ["H", 0.3333, 1.0, 0.3521], ["H", 0.1667, 0.1667, 0.3521], ["H", 0.3333, 0.5, 0.3521], ["H", 0.5, 0.8333, 0.3521], ["H", 0.6667, 0.6667, 0.3521], ["H", 0.6667, 0.1667, 0.3521], ["H", 0.8333, 0.5, 0.3521], ["H", 0.0, 0.8333, 0.3521], ["H", 1.0, 0.3333, 0.3521], ["Ga", 0.0029, 0.4973, 0.0018], ["Ga", 0.1693, 0.8338, 0.9973], ["Ga", 0.9954, 0.9946, 0.001], ["Ga", 0.1753, 0.3384, 0.0031], ["Ga", 0.3398, 0.6703, 0.0023], ["Ga", 0.3344, 0.1647, 0.9996], ["Ga", 0.5019, 0.4948, 0.9995], ["Ga", 0.6697, 0.8324, 0.9995], ["Ga", 0.5056, 0.0009, 0.9971], ["Ga", 0.6617, 0.3294, 0.9983], ["Ga", 0.8382, 0.6628, 0.0003], ["Ga", 0.8324, 0.1637, 0.0019], ["N", 0.1703, 0.6685, 0.0137], ["N", 0.3359, 0.9975, 0.0124], ["N", 0.1651, 0.1636, 0.0136], ["N", 0.3419, 0.5046, 0.0156], ["N", 0.5072, 0.8365, 0.0146], ["N", 0.4968, 0.3298, 0.015], ["N", 0.6708, 0.6647, 0.0125], ["N", 0.8318, 0.996, 0.015], ["N", 0.6668, 0.167, 0.0138], ["N", 0.8327, 0.4953, 0.0136], ["N", 0.0027, 0.8305, 0.0142], ["N", 0.0036, 0.3325, 0.0153], ["Ga", 0.1674, 0.6679, 0.0569], ["Ga", 0.334, 0.9992, 0.0559], ["Ga", 0.1667, 0.1658, 0.057], ["Ga", 0.3353, 0.5012, 0.0578], ["Ga", 0.5018, 0.8351, 0.057], ["Ga", 0.4995, 0.3328, 0.0571], ["Ga", 0.6671, 0.6665, 0.0564], ["Ga", 0.8328, 0.9991, 0.0575], ["Ga", 0.6656, 0.1666, 0.0565], ["Ga", 0.8322, 0.4987, 0.0568], ["Ga", 0.0008, 0.8327, 0.0569], ["Ga", 0.0002, 0.3333, 0.0577], ["N", 0.0, 0.5, 0.0712], ["N", 0.1667, 0.8333, 0.0712], ["N", 0.0, 0.0, 0.0712], ["N", 0.1667, 0.3333, 0.0712], ["N", 0.3333, 0.6667, 0.0712], ["N", 0.3333, 0.1667, 0.0712], ["N", 0.5, 0.5, 0.0712], ["N", 0.6667, 0.8333, 0.0712], ["N", 0.5, 0.0, 0.0712], ["N", 0.6667, 0.3333, 0.0712], ["N", 0.8333, 0.6667, 0.0712], ["N", 0.8333, 0.1667, 0.0712], ["Ga", 0.0, 0.5, 0.1143], ["Ga", 0.1667, 0.8333, 0.1143], ["Ga", 0.0, 0.0, 0.1143], ["Ga", 0.1667, 0.3333, 0.1143], ["Ga", 0.3333, 0.6667, 0.1143], ["Ga", 0.3333, 0.1667, 0.1143], ["Ga", 0.5, 0.5, 0.1143], ["Ga", 0.6667, 0.8333, 0.1143], ["Ga", 0.5, 0.0, 0.1143], ["Ga", 0.6667, 0.3333, 0.1143], ["Ga", 0.8333, 0.6667, 0.1143], ["Ga", 0.8333, 0.1667, 0.1143], ["N", 0.1667, 0.6667, 0.1283], ["N", 0.3333, 1.0, 0.1283], ["N", 0.1667, 0.1667, 0.1283], ["N", 0.3333, 0.5, 0.1283], ["N", 0.5, 0.8333, 0.1283], ["N", 0.5, 0.3333, 0.1283], ["N", 0.6667, 0.6667, 0.1283], ["N", 0.8333, 1.0, 0.1283], ["N", 0.6667, 0.1667, 0.1283], ["N", 0.8333, 0.5, 0.1283], ["N", 0.0, 0.8333, 0.1283], ["N", 1.0, 0.3333, 0.1283], ["Ga", 0.1667, 0.6667, 0.1714], ["Ga", 0.3333, 1.0, 0.1714], ["Ga", 0.1667, 0.1667, 0.1714], ["Ga", 0.3333, 0.5, 0.1714], ["Ga", 0.5, 0.8333, 0.1714], ["Ga", 0.5, 0.3333, 0.1714], ["Ga", 0.6667, 0.6667, 0.1714], ["Ga", 0.8333, 1.0, 0.1714], ["Ga", 0.6667, 0.1667, 0.1714], ["Ga", 0.8333, 0.5, 0.1714], ["Ga", 0.0, 0.8333, 0.1714], ["Ga", 1.0, 0.3333, 0.1714], ["N", 0.0, 0.5, 0.1855], ["N", 0.1667, 0.8333, 0.1855], ["N", 0.0, 0.0, 0.1855], ["N", 0.1667, 0.3333, 0.1855], ["N", 0.3333, 0.6667, 0.1855], ["N", 0.3333, 0.1667, 0.1855], ["N", 0.5, 0.5, 0.1855], ["N", 0.6667, 0.8333, 0.1855], ["N", 0.5, 0.0, 0.1855], ["N", 0.6667, 0.3333, 0.1855], ["N", 0.8333, 0.6667, 0.1855], ["N", 0.8333, 0.1667, 0.1855], ["Ga", 0.0, 0.5, 0.2285], ["Ga", 0.1667, 0.8333, 0.2285], ["Ga", 0.0, 0.0, 0.2285], ["Ga", 0.1667, 0.3333, 0.2285], ["Ga", 0.3333, 0.6667, 0.2285], ["Ga", 0.3333, 0.1667, 0.2285], ["Ga", 0.5, 0.5, 0.2285], ["Ga", 0.6667, 0.8333, 0.2285], ["Ga", 0.5, 0.0, 0.2285], ["Ga", 0.6667, 0.3333, 0.2285], ["Ga", 0.8333, 0.6667, 0.2285], ["Ga", 0.8333, 0.1667, 0.2285], ["N", 0.1667, 0.6667, 0.2426], ["N", 0.3333, 1.0, 0.2426], ["N", 0.1667, 0.1667, 0.2426], ["N", 0.3333, 0.5, 0.2426], ["N", 0.5, 0.8333, 0.2426], ["N", 0.5, 0.3333, 0.2426], ["N", 0.6667, 0.6667, 0.2426], ["N", 0.8333, 1.0, 0.2426], ["N", 0.6667, 0.1667, 0.2426], ["N", 0.8333, 0.5, 0.2426], ["N", 0.0, 0.8333, 0.2426], ["N", 1.0, 0.3333, 0.2426], ["H", 0.3333, 1.0, 0.265], ["H", 0.1667, 0.1667, 0.265], ["H", 0.3333, 0.5, 0.265], ["H", 0.5, 0.8333, 0.265], ["H", 0.6667, 0.6667, 0.265], ["H", 0.6667, 0.1667, 0.265], ["H", 0.8333, 0.5, 0.265], ["H", 0.0, 0.8333, 0.265], ["H", 1.0, 0.3333, 0.265], ["O", 0.1701, 0.4755, 0.8032], ["O", 0.0755, 0.1124, 0.8583], ["O", 0.6895, 0.0689, 0.7497], ["Hf", 0.6743, 0.8933, 0.7311], ["Al", 0.216, 0.1475, 0.8324], ["Hf", 0.884, 0.0598, 0.8467], ["O", 0.6411, 0.5245, 0.7534], ["O", 0.9481, 0.3543, 0.7732], ["Hf", 0.5057, 0.0926, 0.7423], ["O", 0.9614, 0.5153, 0.6573], ["O", 0.487, 0.4801, 0.9589], ["O", 0.381, 0.6913, 0.9621], ["Al", 0.8574, 0.5759, 0.8834], ["Al", 0.2299, 0.9216, 0.7942], ["O", 0.9372, 0.2065, 0.8162], ["O", 0.8153, 0.4169, 0.8649], ["O", 0.9296, 0.5067, 0.8121], ["Hf", 0.8015, 0.346, 0.6833], ["O", 0.1935, 0.6215, 0.7544], ["O", 0.0768, 0.1839, 0.921], ["O", 0.4522, 0.9136, 0.8502], ["O", 0.1991, 0.3869, 0.9635], ["O", 0.1297, 0.818, 0.6588], ["O", 0.8484, 0.0119, 0.7029], ["Al", 0.5193, 0.987, 0.8147], ["O", 0.8741, 0.9166, 0.8156], ["O", 0.9929, 0.5992, 0.9071], ["Al", 0.581, 0.3636, 0.7698], ["Al", 0.2055, 0.5213, 0.8394], ["Al", 0.9587, 0.9589, 0.7804], ["O", 0.5614, 0.3763, 0.8073], ["O", 0.3336, 0.1269, 0.6579], ["O", 0.2486, 0.0167, 0.8253], ["Hf", 0.3585, 0.5314, 0.9368], ["O", 0.5216, 0.9831, 0.9579], ["O", 0.0096, 0.4997, 0.9608], ["Al", 0.0751, 0.2977, 0.7871], ["Hf", 0.6466, 0.7497, 0.7944], ["Al", 0.787, 0.7441, 0.8613], ["O", 0.7498, 0.6443, 0.8959], ["O", 0.6158, 0.3225, 0.9604], ["O", 0.2853, 0.1538, 0.9031], ["Hf", 0.8252, 0.3032, 0.8248], ["Hf", 0.1373, 0.0356, 0.9313], ["Al", 0.3417, 0.5111, 0.6749], ["O", 0.1063, 0.3758, 0.8631], ["O", 0.6351, 0.286, 0.6549], ["O", 0.3557, 0.5475, 0.7116], ["O", 0.6054, 0.8793, 0.816], ["O", 0.838, 0.5328, 0.7008], ["O", 0.8589, 0.1695, 0.9628], ["O", 0.3334, 0.3046, 0.8512], ["O", 0.4673, 0.4873, 0.6573], ["Hf", 0.1735, 0.9935, 0.6869], ["Hf", 0.4773, 0.2941, 0.9301], ["O", 0.9798, 0.8843, 0.9082], ["O", 0.1243, 0.9712, 0.7708], ["Hf", 0.8203, 0.7908, 0.9345], ["O", 0.9414, 0.6204, 0.7587], ["O", 0.1707, 0.3579, 0.6623], ["O", 0.3617, 0.6748, 0.6576], ["O", 0.1407, 0.8172, 0.9564], ["Hf", 0.2126, 0.1831, 0.755], ["Hf", 0.0097, 0.3135, 0.9418], ["O", 0.4015, 0.4207, 0.9068], ["Al", 0.8157, 0.2509, 0.7492], ["Hf", 0.8198, 0.8436, 0.6774], ["Hf", 0.8189, 0.6507, 0.7355], ["Al", 0.4992, 0.8402, 0.6705], ["O", 0.6705, 0.823, 0.9565], ["O", 0.1461, 0.1396, 0.7101], ["O", 0.4885, 0.7585, 0.9085], ["O", 0.9072, 0.2888, 0.7136], ["O", 0.9095, 0.3311, 0.907], ["Hf", 0.5198, 0.7947, 0.8637], ["Hf", 0.213, 0.2922, 0.8871], ["O", 0.3847, 0.6013, 0.8496], ["O", 0.6461, 0.1628, 0.8112], ["O", 0.3125, 0.1537, 0.959], ["O", 0.6508, 0.6514, 0.8352], ["Al", 0.522, 0.8406, 0.9439], ["O", 0.8575, 0.6587, 0.9574], ["O", 0.1834, 0.476, 0.9124], ["O", 0.7435, 0.8756, 0.8699], ["O", 0.5357, 0.7632, 0.7602], ["O", 0.3512, 0.0291, 0.7076], ["O", 0.4176, 0.2175, 0.7552], ["O", 0.6165, 0.1897, 0.7034], ["O", 0.1235, 0.6082, 0.8572], ["Al", 0.0124, 0.6479, 0.9445], ["O", 0.4083, 0.9705, 0.7819], ["O", 0.6754, 0.2857, 0.7557], ["O", 0.2015, 0.2295, 0.8002], ["O", 0.8378, 0.6942, 0.6538], ["O", 0.8672, 0.2131, 0.6589], ["Al", 0.0462, 0.5644, 0.7782], ["O", 0.9967, 0.1196, 0.765], ["Hf", 0.3338, 0.5715, 0.7535], ["Al", 0.4861, 0.1276, 0.6751], ["Al", 0.7454, 0.2654, 0.8887], ["O", 0.9817, 0.8145, 0.7012], ["O", 0.488, 0.984, 0.6555], ["Al", 0.0315, 0.6603, 0.8326], ["O", 0.7774, 0.1607, 0.8625], ["O", 0.8079, 0.823, 0.7624], ["O", 0.9203, 0.7009, 0.8535], ["O", 0.9664, 0.9546, 0.9611], ["O", 0.703, 0.739, 0.7097], ["O", 0.2071, 0.3592, 0.7546], ["O", 0.4581, 0.5585, 0.792], ["Al", 0.9632, 0.6687, 0.6747], ["Al", 0.0564, 0.4827, 0.8882], ["O", 0.598, 0.261, 0.9026], ["Hf", 0.0022, 0.1986, 0.6897], ["Hf", 0.4738, 0.4644, 0.8269], ["O", 0.0126, 0.0217, 0.659], ["O", 0.6568, 0.8473, 0.6555], ["O", 0.137, 0.7435, 0.8025], ["O", 0.5242, 0.8811, 0.7072]]}, "definitions": "The barrier for holes is the channel's valence edge less the insulator's, and that for electrons is the insulator's conduction edge less the channel's. By our own rule, the glass's valence edge passes over one filled level for every 20 anions, which in oxides usually puts it 0.2 to 0.7 eV under the highest, and with nitrogen can put it further. Its conduction edge passes over up to as many empty levels that are spread over fewer than ten atoms.", "run_times": ["r²SCAN and HSE06 on the channel's crystal (4 atoms): 11 s on 16 vCPUs (Intel Xeon).", "melt, quench and vibrations of the glass with PET-MAD, 6 runs (110 atoms): 1,183 to 3,055 s each on 4 vCPUs (AMD EPYC, Intel Xeon).", "r²SCAN relaxation of the glass in the DFT code, 6 runs (110 atoms): 103 to 421 s each on 16 vCPUs (AMD EPYC, Intel Xeon).", "levels of the glass in the DFT code, once with HSE06 and twice with dielectric-dependent PBE0, 6 runs (110 atoms): 289 to 497 s each on 16 vCPUs (AMD EPYC).", "melt and quench of the insulator on the channel with PET-MAD, 10 runs (287 atoms): 749 to 2,307 s each on 16 vCPUs (AMD EPYC, Intel Xeon).", "r²SCAN relaxation of the stack in the DFT code, 10 runs (377 atoms): 410 to 819 s each on 16 vCPUs (AMD EPYC, Intel Xeon)."]}